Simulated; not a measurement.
{"material": "GaAs/ZnS₀.₆₂₅Te₀.₃₇₅ on GaAs(110)", "family": "junctions between semiconductors of different families", "design": {"substrate": "GaAs", "face": "110", "first": "GaAs", "second": "ZnS0.625Te0.375"}, "junction": "GaAs/ZnS₀.₆₂₅Te₀.₃₇₅ on GaAs(110)", "substrate": "GaAs", "face": "110", "method": "VASP. Each layer is strained to the substrate's lattice and relaxed in r²SCAN+rVV10. Its band edges are HSE06's, plus the shift that spin–orbit coupling gives the valence edge in r²SCAN. A superlattice of the two, relaxed in r²SCAN, lines them up. An alloy's conduction edge is the centre of its lowest unfolded valley. Its valence edge comes from the centre of its cell's three top levels, split again by the standard three-band formula, with its parents' calculated splitting under this strain and the cell's own strength of spin–orbit coupling.", "check_against_measurements": {"summary": "Against 14 measured junctions between families, the barrier for holes missed by 0.38 eV on average and by up to 0.75. Ten have germanium or its tin alloy as one side, six of them from one laboratory, and all ten steps came out too large in size. Only two join a III–V to a II–VI, and both came out about 0.2 eV too small. The other two, with silicon and copper chloride, came out 0.6 eV too small, and silicon-rich layers were left out of these rules after that was seen. Ten were measured on (001), where the offset depends on the interface's make-up, and all were calculated on (110). Barriers for electrons missed by 0.34 on average, their changes were no better than predicting none, and the gaps weren't scored.", "properties": {"barrier for holes": {"bar": "missed, with values 0.38 eV off on average against a bar of 0.34, though its error in a change is 0.17 where predicting no change has 0.49", "least_change_taken_as_resolved": "0.65 eV"}}, "failed": {"barrier for electrons": "an error in a change of 0.34 eV, against a bar of 0.17 and 0.33 for predicting no change"}}, "limits": "The atoms are at rest and the interfaces abrupt. Each layer is taken as coherent and uniform, whether or not it could be grown so. This method's gaps are mostly too small, by up to about 0.3 eV in cubic III–V compounds, 0.5 in cubic II–VI ones and 0.9 in ZnO, so it can close a narrow gap that is really open. Real interfaces between families mix and dope each other, which is left out. Against the centre of the top levels in cells of 256 atoms, in r²SCAN without spin–orbit coupling, an alloy's valence edge was mostly within 0.04 eV, but up to 0.12 too low in alloys of very unlike anions, whose highest, partly localised level lay up to 0.18 above it. The small cell also mixes the valleys, so the conduction edge can lie 0.3 eV above the cell's lowest level, and is then uncertain by about 0.1.", "definition": "A barrier is the step in energy that a carrier meets in passing from the first layer into the second, as the mean of the superlattice's two interfaces. For electrons it is the second layer's conduction edge less the first's, and for holes the first layer's valence edge less the second's.", "barriers_eV": {"HSE06": {"electrons": 0.154, "holes": 0.582}, "HSE06 with spin–orbit coupling": {"electrons": 0.154, "holes": 0.528}}, "alignment_as_calculated": "of type I, with both carriers in the first layer, though its smaller barrier is near enough to zero for the method's error to change the type", "first_layer": {"material": "GaAs", "cell": "four atoms", "unstrained_a_by_Vegards_law_A": 5.651, "mean_strain_in_plane_percent": 0.0, "strain_along_growth_axis_percent": -0.0, "mean_tensile_stress_in_plane_GPa": -0.0, "mean_bond_lengths_A": {"Ga–As": 2.447}, "band_gap_eV": {"HSE06": 1.412, "HSE06 with spin–orbit coupling": 1.304}, "HSE06_valleys_above_conduction_edge_eV": {"Γ": [-0.0], "L": [0.35, 0.35, 0.35, 0.35], "Δ": [0.62, 0.62, 0.62], "X": [0.65, 0.65, 0.65]}, "r2SCAN_splitting_of_top_two_valence_bands_eV": 0.0, "structure_before_relaxing": {"cell_A": [[3.996, 0.0, 0.0], [0.0, 5.651, 0.0], [0.0, 0.0, 3.996]], "symbols": ["Ga", "As", "Ga", "As"], "positions_A": [[0.0, 0.0, 0.999], [0.0, 1.413, 2.997], [1.998, 2.826, 2.997], [1.998, 4.238, 0.999]]}, "structure_after_relaxing": {"cell_A": [[3.996, 0.0, 0.0], [0.0, 5.651, 0.0], [0.0, 0.0, 3.996]], "symbols": ["Ga", "As", "Ga", "As"], "positions_A": [[0.0, 0.0, 0.999], [0.0, 1.413, 2.997], [1.998, 2.826, 2.997], [1.998, 4.238, 0.999]]}}, "second_layer": {"material": "ZnS0.625Te0.375", "cell": "one special quasirandom structure of 32 atoms", "unstrained_a_by_Vegards_law_A": 5.64, "mean_strain_in_plane_percent": 0.2, "strain_along_growth_axis_percent": -0.03, "mean_tensile_stress_in_plane_GPa": 0.4, "mean_bond_lengths_A": {"Zn–S": 2.366, "Zn–Te": 2.593}, "band_gap_eV": {"HSE06": 2.149, "HSE06 with spin–orbit coupling": 1.987}, "HSE06_valleys_above_conduction_edge_eV": {"Γ": [0.0], "L": [1.04, 1.04, 1.07, 1.07], "X": [1.13, 1.13, 1.1], "Δ": [1.24, 1.24, 1.19]}, "splitting_of_top_two_valence_bands_from_its_parents_under_this_strain_eV": 0.013, "small_cells_own_highest_level_above_the_valence_edge_eV": 0.193, "structure_before_relaxing": {"cell_A": [[7.992, 0.0, 0.0], [0.0, 11.302, 0.0], [0.0, 0.0, 7.967]], "symbols": ["Zn", "S", "Zn", "S", "Zn", "S", "Zn", "S", "Zn", "S", "Zn", "S", "Zn", "S", "Zn", "Te", "Zn", "S", "Zn", "S", "Zn", "S", "Zn", "Te", "Zn", "Te", "Zn", "Te", "Zn", "Te", "Zn", "Te"], "positions_A": [[0.0, 0.0, 0.996], [0.0, 1.413, 2.988], [1.998, 2.826, 2.988], [1.998, 4.238, 0.996], [0.0, 0.0, 4.979], [0.0, 1.413, 6.971], [1.998, 2.826, 6.971], [1.998, 4.238, 4.979], [0.0, 5.651, 0.996], [0.0, 7.064, 2.988], [1.998, 8.476, 2.988], [1.998, 9.889, 0.996], [0.0, 5.651, 4.979], [0.0, 7.064, 6.971], [1.998, 8.476, 6.971], [1.998, 9.889, 4.979], [3.996, 0.0, 0.996], [3.996, 1.413, 2.988], [5.994, 2.826, 2.988], [5.994, 4.238, 0.996], [3.996, 0.0, 4.979], [3.996, 1.413, 6.971], [5.994, 2.826, 6.971], [5.994, 4.238, 4.979], [3.996, 5.651, 0.996], [3.996, 7.064, 2.988], [5.994, 8.476, 2.988], [5.994, 9.889, 0.996], [3.996, 5.651, 4.979], [3.996, 7.064, 6.971], [5.994, 8.476, 6.971], [5.994, 9.889, 4.979]]}, "structure_after_relaxing": {"cell_A": [[7.992, 0.0, 0.0], [0.0, 11.302, 0.0], [0.0, 0.0, 7.973]], "symbols": ["Zn", "S", "Zn", "S", "Zn", "S", "Zn", "S", "Zn", "S", "Zn", "S", "Zn", "S", "Zn", "Te", "Zn", "S", "Zn", "S", "Zn", "S", "Zn", "Te", "Zn", "Te", "Zn", "Te", "Zn", "Te", "Zn", "Te"], "positions_A": [[0.14, 0.169, 0.997], [0.048, 1.508, 2.933], [1.973, 2.859, 2.976], [1.954, 4.152, 0.997], [0.009, 0.351, 4.983], [0.048, 1.508, 7.033], [1.973, 2.859, 6.991], [1.908, 4.128, 4.983], [0.026, 5.558, 0.997], [0.077, 6.963, 2.94], [1.852, 8.522, 2.817], [1.944, 9.993, 0.997], [0.148, 5.716, 4.983], [0.077, 6.963, 7.027], [1.852, 8.522, 7.149], [1.955, 9.973, 4.983], [3.831, 0.113, 0.997], [3.942, 1.511, 2.934], [6.01, 2.704, 2.83], [6.06, 4.147, 0.997], [3.975, 0.29, 4.983], [3.942, 1.511, 7.033], [6.01, 2.704, 7.137], [6.027, 4.159, 4.983], [4.012, 5.294, 0.997], [3.956, 6.988, 2.941], [6.179, 8.331, 2.993], [6.022, 9.969, 0.997], [3.788, 5.452, 4.983], [3.956, 6.988, 7.026], [6.179, 8.331, 6.973], [6.029, 9.988, 4.983]]}}, "superlattice_before_relaxing": {"cell_A": [[7.992, 0.0, 0.0], [0.0, 11.302, 0.0], [0.0, 0.0, 31.93]], "symbols": ["Ga", "As", "Ga", "As", "Ga", "As", "Ga", "As", "Ga", "As", "Ga", "As", "Ga", "As", "Ga", "As", "Ga", "As", "Ga", "As", "Ga", "As", "Ga", "As", "Ga", "As", "Ga", "As", "Ga", "As", "Ga", "As", "Ga", "As", "Ga", "As", "Ga", "As", "Ga", "As", "Ga", "As", "Ga", "As", "Ga", "As", "Ga", "As", "Ga", "As", "Ga", "As", "Ga", "As", "Ga", "As", "Ga", "As", "Ga", "As", "Ga", "As", "Ga", "As", "Zn", "S", "Zn", "S", "Zn", "S", "Zn", "S", "Zn", "S", "Zn", "S", "Zn", "S", "Zn", "Te", "Zn", "S", "Zn", "S", "Zn", "S", "Zn", "Te", "Zn", "Te", "Zn", "Te", "Zn", "Te", "Zn", "Te", "Zn", "S", "Zn", "S", "Zn", "S", "Zn", "S", "Zn", "S", "Zn", "S", "Zn", "S", "Zn", "Te", "Zn", "S", "Zn", "S", "Zn", "S", "Zn", "Te", "Zn", "Te", "Zn", "Te", "Zn", "Te", "Zn", "Te"], "positions_A": [[0.0, 0.0, 0.999], [0.0, 1.413, 2.997], [1.998, 2.826, 2.997], [1.998, 4.238, 0.999], [0.0, 0.0, 4.995], [0.0, 1.413, 6.993], [1.998, 2.826, 6.993], [1.998, 4.238, 4.995], [0.0, 0.0, 8.991], [0.0, 1.413, 10.989], [1.998, 2.826, 10.989], [1.998, 4.238, 8.991], [0.0, 0.0, 12.987], [0.0, 1.413, 14.984], [1.998, 2.826, 14.984], [1.998, 4.238, 12.987], [0.0, 5.651, 0.999], [0.0, 7.064, 2.997], [1.998, 8.476, 2.997], [1.998, 9.889, 0.999], [0.0, 5.651, 4.995], [0.0, 7.064, 6.993], [1.998, 8.476, 6.993], [1.998, 9.889, 4.995], [0.0, 5.651, 8.991], [0.0, 7.064, 10.989], [1.998, 8.476, 10.989], [1.998, 9.889, 8.991], [0.0, 5.651, 12.987], [0.0, 7.064, 14.984], [1.998, 8.476, 14.984], [1.998, 9.889, 12.987], [3.996, 0.0, 0.999], [3.996, 1.413, 2.997], [5.994, 2.826, 2.997], [5.994, 4.238, 0.999], [3.996, 0.0, 4.995], [3.996, 1.413, 6.993], [5.994, 2.826, 6.993], [5.994, 4.238, 4.995], [3.996, 0.0, 8.991], [3.996, 1.413, 10.989], [5.994, 2.826, 10.989], [5.994, 4.238, 8.991], [3.996, 0.0, 12.987], [3.996, 1.413, 14.984], [5.994, 2.826, 14.984], [5.994, 4.238, 12.987], [3.996, 5.651, 0.999], [3.996, 7.064, 2.997], [5.994, 8.476, 2.997], [5.994, 9.889, 0.999], [3.996, 5.651, 4.995], [3.996, 7.064, 6.993], [5.994, 8.476, 6.993], [5.994, 9.889, 4.995], [3.996, 5.651, 8.991], [3.996, 7.064, 10.989], [5.994, 8.476, 10.989], [5.994, 9.889, 8.991], [3.996, 5.651, 12.987], [3.996, 7.064, 14.984], [5.994, 8.476, 14.984], [5.994, 9.889, 12.987], [0.14, 0.169, 16.98], [0.048, 1.508, 18.917], [1.973, 2.859, 18.959], [1.954, 4.152, 16.98], [0.009, 0.351, 20.967], [0.048, 1.508, 23.017], [1.973, 2.859, 22.975], [1.908, 4.128, 20.967], [0.026, 5.558, 16.98], [0.077, 6.963, 18.923], [1.852, 8.522, 18.801], [1.944, 9.993, 16.98], [0.148, 5.716, 20.967], [0.077, 6.963, 23.01], [1.852, 8.522, 23.133], [1.955, 9.973, 20.967], [3.831, 0.113, 16.98], [3.942, 1.511, 18.917], [6.01, 2.704, 18.813], [6.06, 4.147, 16.98], [3.975, 0.29, 20.967], [3.942, 1.511, 23.016], [6.01, 2.704, 23.121], [6.027, 4.159, 20.967], [4.012, 5.294, 16.98], [3.956, 6.988, 18.924], [6.179, 8.331, 18.977], [6.022, 9.969, 16.98], [3.788, 5.452, 20.967], [3.956, 6.988, 23.009], [6.179, 8.331, 22.957], [6.029, 9.988, 20.967], [0.14, 0.169, 24.954], [0.048, 1.508, 26.89], [1.973, 2.859, 26.933], [1.954, 4.152, 24.954], [0.009, 0.351, 28.94], [0.048, 1.508, 30.99], [1.973, 2.859, 30.948], [1.908, 4.128, 28.94], [0.026, 5.558, 24.954], [0.077, 6.963, 26.897], [1.852, 8.522, 26.774], [1.944, 9.993, 24.954], [0.148, 5.716, 28.94], [0.077, 6.963, 30.984], [1.852, 8.522, 31.106], [1.955, 9.973, 28.94], [3.831, 0.113, 24.954], [3.942, 1.511, 26.891], [6.01, 2.704, 26.786], [6.06, 4.147, 24.954], [3.975, 0.29, 28.94], [3.942, 1.511, 30.99], [6.01, 2.704, 31.094], [6.027, 4.159, 28.94], [4.012, 5.294, 24.954], [3.956, 6.988, 26.898], [6.179, 8.331, 26.95], [6.022, 9.969, 24.954], [3.788, 5.452, 28.94], [3.956, 6.988, 30.983], [6.179, 8.331, 30.93], [6.029, 9.988, 28.94]]}, "superlattice_after_relaxing": {"cell_A": [[7.992, 0.0, 0.0], [0.0, 11.302, 0.0], [0.0, 0.0, 31.93]], "symbols": ["Ga", "As", "Ga", "As", "Ga", "As", "Ga", "As", "Ga", "As", "Ga", "As", "Ga", "As", "Ga", "As", "Ga", "As", "Ga", "As", "Ga", "As", "Ga", "As", "Ga", "As", "Ga", "As", "Ga", "As", "Ga", "As", "Ga", "As", "Ga", "As", "Ga", "As", "Ga", "As", "Ga", "As", "Ga", "As", "Ga", "As", "Ga", "As", "Ga", "As", "Ga", "As", "Ga", "As", "Ga", "As", "Ga", "As", "Ga", "As", "Ga", "As", "Ga", "As", "Zn", "S", "Zn", "S", "Zn", "S", "Zn", "S", "Zn", "S", "Zn", "S", "Zn", "S", "Zn", "Te", "Zn", "S", "Zn", "S", "Zn", "S", "Zn", "Te", "Zn", "Te", "Zn", "Te", "Zn", "Te", "Zn", "Te", "Zn", "S", "Zn", "S", "Zn", "S", "Zn", "S", "Zn", "S", "Zn", "S", "Zn", "S", "Zn", "Te", "Zn", "S", "Zn", "S", "Zn", "S", "Zn", "Te", "Zn", "Te", "Zn", "Te", "Zn", "Te", "Zn", "Te"], "positions_A": [[0.005, 0.067, 1.045], [-0.005, 1.487, 3.028], [1.987, 2.89, 3.014], [1.985, 4.23, 0.984], [-0.001, 0.057, 5.012], [0.0, 1.49, 6.999], [1.995, 2.906, 7.004], [2.0, 4.316, 5.003], [-0.001, 0.081, 8.998], [-0.006, 1.473, 11.005], [1.994, 2.879, 11.007], [1.994, 4.303, 9.012], [0.001, 0.073, 13.014], [0.021, 1.471, 15.012], [1.992, 2.873, 14.941], [1.999, 4.324, 12.982], [0.005, 5.646, 1.019], [-0.004, 7.151, 2.96], [1.996, 8.571, 3.013], [1.972, 9.959, 1.003], [-0.0, 5.73, 4.974], [-0.0, 7.132, 6.991], [1.996, 8.549, 7.023], [1.999, 9.956, 5.025], [-0.001, 5.723, 9.0], [-0.006, 7.142, 10.998], [1.995, 8.554, 11.011], [1.994, 9.97, 9.015], [0.006, 5.731, 13.002], [0.012, 7.05, 15.057], [1.991, 8.485, 14.978], [1.998, 9.958, 13.026], [3.987, 0.027, 0.967], [3.998, 1.484, 2.96], [6.002, 2.901, 3.055], [6.008, 4.23, 1.034], [3.993, 0.075, 4.977], [3.993, 1.49, 6.987], [5.993, 2.901, 7.021], [5.988, 4.322, 5.035], [3.994, 0.079, 8.996], [3.997, 1.473, 11.014], [5.993, 2.895, 11.021], [5.993, 4.307, 9.022], [3.992, 0.083, 13.041], [3.972, 1.467, 15.064], [5.999, 2.833, 14.956], [5.987, 4.322, 13.012], [3.993, 5.569, 1.195], [3.997, 7.15, 3.043], [5.993, 8.581, 3.009], [6.016, 9.957, 0.992], [3.992, 5.738, 5.03], [3.991, 7.137, 7.022], [5.992, 8.543, 7.008], [5.988, 9.958, 5.02], [3.992, 5.714, 9.0], [3.997, 7.15, 10.966], [5.993, 8.564, 10.971], [5.994, 9.973, 8.984], [3.985, 5.741, 12.945], [3.975, 7.046, 14.98], [5.99, 8.402, 14.852], [5.99, 9.957, 12.977], [0.149, 0.089, 16.982], [0.047, 1.452, 18.908], [1.981, 2.807, 18.938], [1.982, 4.147, 16.961], [0.013, 0.288, 20.954], [0.048, 1.436, 23.008], [1.976, 2.781, 22.963], [1.911, 4.057, 20.962], [0.018, 5.547, 16.98], [0.084, 6.876, 18.976], [1.855, 8.422, 18.785], [1.964, 9.872, 16.943], [0.154, 5.642, 21.001], [0.076, 6.903, 23.018], [1.859, 8.454, 23.101], [1.959, 9.906, 20.932], [3.816, 0.062, 17.047], [3.939, 1.455, 18.962], [5.997, 2.649, 18.758], [6.023, 4.139, 16.923], [3.981, 0.221, 20.983], [3.948, 1.441, 23.017], [6.012, 2.639, 23.087], [6.035, 4.086, 20.931], [4.007, 5.418, 16.776], [3.955, 6.9, 18.887], [6.183, 8.217, 18.972], [6.001, 9.893, 17.005], [3.794, 5.375, 20.943], [3.963, 6.921, 22.986], [6.183, 8.275, 22.944], [6.036, 9.918, 20.94], [0.142, 0.097, 24.946], [0.052, 1.45, 26.874], [1.979, 2.802, 26.899], [1.96, 4.091, 24.929], [0.006, 0.281, 28.921], [0.02, 1.422, 31.001], [1.986, 2.795, 30.96], [1.911, 4.049, 28.923], [0.026, 5.486, 24.945], [0.079, 6.889, 26.883], [1.858, 8.443, 26.728], [1.952, 9.924, 24.919], [0.145, 5.639, 28.923], [0.036, 6.959, 30.928], [1.835, 8.475, 31.058], [1.953, 9.909, 28.877], [3.841, 0.044, 24.944], [3.947, 1.452, 26.863], [6.014, 2.646, 26.762], [6.061, 4.081, 24.924], [3.985, 0.202, 28.88], [3.969, 1.411, 30.937], [5.995, 2.679, 31.114], [6.036, 4.077, 28.92], [4.017, 5.242, 24.947], [3.955, 6.903, 26.924], [6.179, 8.252, 26.961], [6.026, 9.892, 24.959], [3.799, 5.364, 28.988], [3.987, 7.013, 30.97], [6.189, 8.435, 31.07], [6.037, 9.92, 28.946]]}, "run_times": ["r²SCAN+rVV10 relaxation of a strained layer in VASP, 2 runs (4 to 32 atoms): 31 to 3,124 s each on 16 vCPUs (AMD EPYC).", "r²SCAN and HSE06 levels of a strained layer in VASP, 2 runs (4 to 32 atoms): 118 to 1,311 s each on 16 vCPUs (AMD EPYC, Intel Xeon).", "r²SCAN levels of a strained layer, without and with spin–orbit coupling, in VASP, 2 runs (4 to 32 atoms): 30 to 855 s each on 16 vCPUs (AMD EPYC).", "r²SCAN relaxation of the superlattice in VASP, 2 runs (128 atoms): 4,648 to 5,988 s each on 60 vCPUs (AMD EPYC)."]}